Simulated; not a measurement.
{"formula": "PON", "space_group": "I2_12_12_1", "property": "relaxed structure and formation energy", "method": {"name": "r²SCAN", "program": "dft", "known_error": "On oxides and halides in our tests, it missed measured formation enthalpies by 0.07 eV per atom and volumes by 1% on average. Its competing phases and elements may have used one too. Put on one zero, their energies agreed within 0.13 meV per atom in nine of ten, but about one magnetic run in fifty ended in another state."}, "notes": ["A learned potential took the relaxation's first steps, and DFT finished it. No distortion of lower symmetry was looked for, except any that an order of spins or orbitals brings, so the crystal may be unstable against one.", "The hull is built from a list of measured and predicted phases of these elements, in the same method. Most of those were relaxed by a learned potential and then loosely by DFT, which in a few left the potential's cell as it was.", "The formation energy is relative to black P (measured enthalpies usually start from red P or else from white P, which lies higher), O₂ molecules and N₂ molecules.", "The relaxed crystal is itself among the listed phases, one from the Materials Project.", "The gap in r²SCAN is typically 20 to 30% too narrow, by our tests."], "values": {"formation_energy_eV_per_atom": -1.284, "energy_above_hull_meV_per_atom": 0, "cohesive_energy_eV_per_atom": 4.96, "band_gap_eV": 5.81, "gap_is_direct": false, "least_direct_gap_eV": 6.28, "density_g_per_cm3": 2.71, "volume_Å3_per_atom": 12.44, "magnetic_order": "none", "dimensions_of_bonding": 3, "is_polar": false, "nearest_neighbours_Å": {"P–N": 1.56, "P–O": 1.6}, "neighbours": {"P": "2 N at 1.56 Å and 2 O at 1.60 Å", "O": "2 P at 1.60 Å (136° apart)", "N": "2 P at 1.56 Å (132° apart)"}, "lowest_mixture_of_other_formulas": [{"formula": "P4ON6", "space_group": "Pnnm", "share_of_atoms": 0.611, "formation_energy_eV_per_atom": -0.661, "structure_is_from": "the Materials Project"}, {"formula": "P2O5", "space_group": "Pnma", "share_of_atoms": 0.389, "formation_energy_eV_per_atom": -2.118, "structure_is_from": "the Materials Project"}], "energy_above_that_mixture_meV_per_atom": -56}, "measured": ["Measured on PNO (alloy, I-42d): formation enthalpy -371.7 kJ/mol (298 K, high-temperature solution calorimetry in sodium molybdate melt)."], "structure": {"cell": {"a": 4.449, "b": 4.777, "c": 7.024}, "sites": [["P", "4c", 0, 0.25, 0.1391], ["O", "4b", 0.25, 0.3749, 0], ["N", "4a", 0.144, 0, 0.25]], "relaxed_in": "r²SCAN", "before_relaxation": {"source": "a calculated one from the Materials Project", "space_group": "I2_12_12_1", "cell": {"a": 4.448, "b": 4.777, "c": 7.004}, "sites": [["P", "4c", 0, 0.25, 0.1392], ["O", "4b", 0.25, 0.3729, 0], ["N", "4a", 0.142, 0, 0.25]]}}, "notes_on_the_results": {"notes": ["Through its 2 O and 2 N, P shares corners with 4 P (P–N/O–P 132 to 136°).", "Another structure of this formula, one from the Materials Project in space group Cc, lies 4 meV per atom above the crystal, which counts as a tie, and has nearly the same volume.", "No moments survive from a start with parallel spins.", "The band gap is indirect, from the zone-boundary point k = (0, 0, 1) to Γ. The least direct gap lies at Γ. Here k is in the reciprocal axes of the conventional cell."]}, "run_times": {"relaxation_and_ground_state": ["r²SCAN single point, 2 runs (6 atoms): 7 s (5×5×5 k-mesh, spin-polarised) and 7 s (576 k-points) on 4 vCPUs (AMD EPYC).", "r²SCAN relaxation (6 atoms, 5×5×5 k-mesh, 5 steps): 6 s on 4 vCPUs (AMD EPYC).", "r²SCAN single point with band energies, 3 runs (6 atoms, 5×5×5 k-mesh): from 4 s (bands at 8 k-points) to 11 s (bands at 153 k-points) on 4 vCPUs (AMD EPYC), summing to 21 s.", "Together these used 2.7 vCPU-minutes."]}}